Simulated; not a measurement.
{"stack_from_the_bottom_up": "Mo(110) | B2 OsSi(110)", "subject": "The electrical resistance and the adhesion of a clean, sharp join of two conductors, as at the floor of a via in a chip's wiring.", "series": ["Sharp joins with Mo(110) (what changes is the other conductor, and with it the match of the lattices)", "Sharp joins with B2 OsSi(110) (what changes is the other conductor, and with it the match of the lattices)"], "method": {"structure": "Plane-wave PAW r²SCAN in our DFT code, at 0 K, with a smooth cutoff centred on 540 eV and no spin–orbit coupling. The slab has 115 atoms and 75 Å², with vacuum beyond it and a dipole correction. Its crystals share one plane lattice, at which each bulk was relaxed along the normal. Each lead's outer planes keep that bulk's spacing, and the upper ones move as one block. The rest was relaxed with 10 k-points in the plane and 0.2 eV of Gaussian smearing, without spin.", "search": "The learned potentials PET-MAD-XS and PET-MAD proposed forms, in 360 relaxations and short anneals. Those varied each crystal's translation and twin, and the number of each lead's atoms at its face (by whole formula units), which come from or go to its bulk. 2 of 2 independent searches ended within 0.01 J/m² of PET-MAD's lowest. r²SCAN relaxed 4 forms, and the lowest that kept both leads' crystals whole is given. The faces, their terminations and orientation, and the repeat were chosen, and not searched. The interfaces were kept sharp, so mixing and reaction weren't tried.", "resistance": "Landauer transmission at zero bias between two semi-infinite perfect crystals, from plane-wave PAW DFT in our DFT code, in r²SCAN, PBEsol, LAK (the meta-GGA of Lebeda, Aschebrock and Kümmel) and PBEsol+SOC (with spin–orbit coupling), all on one structure. The junction's potential comes from a slab of 230 atoms, with about 15 Å or more of each crystal, k-points that span 38 Å or more, a Gaussian smearing of 0.1 eV and no search for lower electronic states. Each crystal's potential comes from a bulk run of its own. The plane waves fade out smoothly around 540 eV in r²SCAN, 330 eV in PBEsol, 570 eV in LAK and 330 eV in PBEsol+SOC. The conductance per area, G, is averaged over the electrons' energies at 300 K, with the atoms at rest, and is summed over 74 inequivalent k-points in r²SCAN, on a fixed mesh of 18×8. With G₁ and G₂ the perfect crystals' ballistic conductances, the specific resistance is 1/G − (1/G₁ + 1/G₂)/2, a formula that takes the arriving electrons' directions to be randomised. 1 fΩ m² is 10⁻¹⁵ Ω m².", "adhesion": "The work of adhesion parts two materials. A bare lead is left with a perfect, pure face, for which any atoms come from or go to its bulk. Each half keeps the stack's plane lattice, and was shaken and relaxed by r²SCAN, with no search for reconstructions. The energies are single points with 22 k-points and 0.15 eV of smearing, extrapolated to none, each with a search for lower electronic states, which tries other magnetic orders in r²SCAN only. PBEsol and RPBE use r²SCAN's structures, scaled evenly to their own mean volume of the two leads."}, "checks_and_errors": {"resistance": "This method missed its lab check. On sharp joins of 27 pairs of elemental metals, the main method differed from the resistances measured in cold, mostly sputtered multilayers by a factor of 1.8 on average, with 16 too high, and several off by over threefold. A magnet counted by a quarter of the sum of its two spins' resistances. Without the 4 pairs that mix most in those samples the mean factor was 1.6. Where two pairs' measurements differ by over 75%, it ordered them rightly 83% of the time. Through a layer of h-BN it was many orders of magnitude under the one measurement, whose transferred sheet may not have been in clean contact. We found no usable measurement for a conducting liner, a residue or a compound's join. As a second code, SIESTA with TBtrans repeated 88 of our smaller junctions in PBEsol, on the same structures and by the same formula. Of those, 53 had a liner or residue, and 81 were drawn at random. It gave no result on 2 more. It hadn't finished 2 more. Our DFT code's whole resistance differed from SIESTA's by a median 1.9%, and by at most 17%.", "adhesion": "Works of adhesion missed our lab check, on 12 similar pairs, nearly all with Cu. Clean cells at 0 K differed from the measurements, most of which were made hot, by 99% of their size on average (10 too high).", "our_tests_of_these_stacks": "In 12 stacks, longer leads with refined k-points moved the resistance by under 4%, but by 9% through graphene. In eight, denser k-points moved the work by under 1%. Relaxing 4 Å more of each lead moved the work by up to 3%, and the resistance by up to 4% in six joins and by 5, 9 and 21% through three crystalline films. In 12 joins drawn at random, a search of twice the effort from another seed found a form over 0.01 J/m² lower once, by 0.02 J/m². Another orientation can change both values far more. ", "limits": "A real join is often rough, mixed or contaminated. A small repeat has no widely spaced misfit dislocations, and fixes the crystals' orientation and strain."}, "layers_in_r²SCAN": {"lower Mo": {"crystal": "bcc", "surface_cells": 11, "principal_strains_in_the_plane_percent": [-1.3, -1.3], "strain_along_the_normal_percent": 1.2}, "upper OsSi": {"crystal": "CsCl type", "surface_cells": 6, "principal_strains_in_the_plane_percent": [1.4, 1.4], "strain_along_the_normal_percent": -1.2, "least_angle_between_its_closest_rows_and_those_of_the_crystal_below_deg": 9}, "atoms_added_to_the_lower_and_the_upper_lead's_perfect_face": [0, 0]}, "resistance": {"by_method": {"r²SCAN": {"specific_resistance_fOhm_m2": 3.45, "conductance_per_fOhm_m2": 0.1978, "perfect_crystal's_ballistic_conductance_per_fOhm_m2": {"lower Mo": 1.19, "upper OsSi": 0.421}, "percent_of_channels_reflected": {"lower Mo": 83.4, "upper OsSi": 53.0}, "percent_that_must_reflect_for_want_of_a_channel_at_the_same_wavevector_of_this_cell": {"lower Mo": 64.0, "upper OsSi": 0.0}, "change_in_the_resistance_on_every_other_k_point_percent": -0.7}, "PBEsol": {"specific_resistance_fOhm_m2": 3.13, "conductance_per_fOhm_m2": 0.2144, "perfect_crystal's_ballistic_conductance_per_fOhm_m2": {"lower Mo": 1.22, "upper OsSi": 0.444}, "percent_of_channels_reflected": {"lower Mo": 82.4, "upper OsSi": 51.7}, "percent_that_must_reflect_for_want_of_a_channel_at_the_same_wavevector_of_this_cell": {"lower Mo": 63.0, "upper OsSi": 0.0}, "change_in_the_resistance_on_every_other_k_point_percent": -2.1}, "LAK": {"specific_resistance_fOhm_m2": 3.64, "conductance_per_fOhm_m2": 0.1884, "perfect_crystal's_ballistic_conductance_per_fOhm_m2": {"lower Mo": 1.15, "upper OsSi": 0.405}, "percent_of_channels_reflected": {"lower Mo": 83.6, "upper OsSi": 53.5}, "percent_that_must_reflect_for_want_of_a_channel_at_the_same_wavevector_of_this_cell": {"lower Mo": 65.0, "upper OsSi": 0.0}, "change_in_the_resistance_on_every_other_k_point_percent": -0.8}, "PBEsol+SOC": {"specific_resistance_fOhm_m2": 4.35, "conductance_per_fOhm_m2": 0.1566, "perfect_crystal's_ballistic_conductance_per_fOhm_m2": {"lower Mo": 1.21, "upper OsSi": 0.308}, "percent_of_channels_reflected": {"lower Mo": 87.0, "upper OsSi": 49.2}, "percent_that_must_reflect_for_want_of_a_channel_at_the_same_wavevector_of_this_cell": {"lower Mo": 75.0, "upper OsSi": 0.0}, "change_in_the_resistance_on_every_other_k_point_percent": 0.6}}, "range_across_methods_as_percent_of_their_mean": 33.6, "what_it_adds_to_a_via_of_10_by_10_nm_in_r²SCAN_ohm": 34.5, "specific_resistance_if_the_join_scattered_every_electron_at_random_from_r²SCAN's_leads_fOhm_m2": 1.61}, "adhesion": {"lower Mo | upper OsSi": {"work_of_adhesion_J_m2": {"r²SCAN": 4.11, "PBEsol": 4.38, "RPBE": 3.52}, "work_functions_of_the_parted_faces_in_r²SCAN_eV": {"lower half": 4.63, "upper half": 5.13}}}, "with_copper_for_comparison": {"Cu(111) | Mo(110)": {"specific_resistance_fOhm_m2": {"r²SCAN": 1.46, "PBEsol": 1.39, "LAK": 1.53}, "work_of_adhesion_J_m2": {"r²SCAN": 3.58, "PBEsol": 3.82, "RPBE": 2.85}}, "Cu(111) | B2 OsSi(110)": {"specific_resistance_fOhm_m2": {"r²SCAN": 4.76, "PBEsol": 4.55, "LAK": 4.96, "PBEsol+SOC": 6.49}, "work_of_adhesion_J_m2": {"r²SCAN": 2.69, "PBEsol": 2.93, "RPBE": 2.06}}}, "bonds_and_charges_in_r²SCAN": {"lower Mo | upper OsSi": {"spacing_of_the_two_first_layers_A": 2.3, "their_ranges_of_heights_A": [0.07, 0.16], "pairs_of_the_two_materials": {"Mo-Si": {"shortest_A": 2.47, "within_3.07_A": {"per_nm2": 21.3, "mean_A": 2.78}}, "Mo-Os": {"shortest_A": 2.57, "within_3.47_A": {"per_nm2": 26.6, "mean_A": 2.95}}}, "atoms_at_the_interface": {"lower Mo": {"Mo": {"atoms": 11, "mean_bader_charge_e": 0.18}}, "upper OsSi": {"Si": {"atoms": 6, "mean_bader_charge_e": 0.69}, "Os": {"atoms": 6, "mean_bader_charge_e": -1.12}}}}, "the leads' deeper relaxed planes": {"lower Mo": {"Mo": {"atoms": 22, "mean_bader_charge_e": 0.02}}, "upper OsSi": {"Si": {"atoms": 12, "mean_bader_charge_e": 1.08}, "Os": {"atoms": 12, "mean_bader_charge_e": -1.04}}}, "net_bader_charge_e_per_nm2": {"lower Mo": 2.8, "upper OsSi": -2.8}}, "structure": {"about": "The relaxed slab. Its first 22 atoms and its next 24 are perfect crystal, which the lower and the upper lead continue.", "cell_A": [[5.1551, 0.0, 0.0], [0.0, 14.5808, 0.0], [0.0, 0.0, 33.0]], "atoms_A": [["Mo", 0.469, 2.651, 8.755], ["Mo", 0.937, 5.302, 8.755], ["Mo", 1.406, 7.953, 8.755], ["Mo", 1.875, 10.604, 8.755], ["Mo", 2.343, 13.255, 8.755], ["Mo", 2.812, 1.326, 8.755], ["Mo", 3.28, 3.977, 8.755], ["Mo", 3.749, 6.628, 8.755], ["Mo", 4.218, 9.279, 8.755], ["Mo", 4.686, 11.93, 8.755], ["Mo", 0.0, 0.0, 8.755], ["Mo", 1.875, 3.314, 6.5], ["Mo", 2.343, 5.965, 6.5], ["Mo", 2.812, 8.616, 6.5], ["Mo", 3.28, 11.267, 6.5], ["Mo", 3.749, 13.918, 6.5], ["Mo", 4.218, 1.988, 6.5], ["Mo", 4.686, 4.639, 6.5], ["Mo", 0.0, 7.29, 6.5], ["Mo", 0.469, 9.941, 6.5], ["Mo", 0.937, 12.592, 6.5], ["Mo", 1.406, 0.663, 6.5], ["Si", 1.878, 3.311, 23.949], ["Si", 3.596, 0.88, 23.949], ["Si", 0.159, 13.031, 23.949], ["Si", 1.878, 10.601, 23.949], ["Si", 3.596, 8.171, 23.949], ["Si", 0.159, 5.741, 23.949], ["Os", 4.455, 3.311, 23.949], ["Os", 1.018, 0.88, 23.949], ["Os", 2.737, 13.031, 23.949], ["Os", 4.455, 10.601, 23.949], ["Os", 1.018, 8.171, 23.949], ["Os", 2.737, 5.741, 23.949], ["Si", 0.159, 2.096, 25.999], ["Si", 1.878, 14.246, 25.999], ["Si", 3.596, 11.816, 25.999], ["Si", 0.159, 9.386, 25.999], ["Si", 1.878, 6.956, 25.999], ["Si", 3.596, 4.526, 25.999], ["Os", 2.737, 2.096, 25.999], ["Os", 4.455, 14.246, 25.999], ["Os", 1.018, 11.816, 25.999], ["Os", 2.737, 9.386, 25.999], ["Os", 4.455, 6.956, 25.999], ["Os", 1.018, 4.526, 25.999], ["Mo", 1.318, 0.705, 15.538], ["Mo", 1.876, 3.313, 15.509], ["Mo", 2.433, 5.921, 15.538], ["Mo", 2.93, 8.534, 15.511], ["Mo", 3.19, 11.221, 15.503], ["Mo", 3.598, 13.846, 15.466], ["Mo", 4.156, 1.965, 15.504], ["Mo", 4.751, 4.663, 15.504], ["Mo", 0.152, 7.362, 15.465], ["Mo", 0.558, 9.987, 15.504], ["Mo", 0.819, 12.673, 15.512], ["Mo", 2.793, 1.324, 13.244], ["Mo", 3.284, 3.974, 13.268], ["Mo", 3.804, 6.621, 13.229], ["Mo", 4.244, 9.275, 13.259], ["Mo", 4.66, 11.933, 13.259], ["Mo", 5.101, 0.006, 13.229], ["Mo", 0.467, 2.652, 13.268], ["Mo", 0.957, 5.303, 13.244], ["Mo", 1.469, 7.95, 13.238], ["Mo", 1.874, 10.604, 13.263], ["Mo", 2.281, 13.258, 13.238], ["Mo", 4.21, 1.993, 11.0], ["Mo", 4.695, 4.635, 11.0], ["Mo", 0.012, 7.291, 11.001], ["Mo", 0.474, 9.942, 11.009], ["Mo", 0.931, 12.591, 11.014], ["Mo", 1.394, 0.668, 11.002], ["Mo", 1.875, 3.314, 11.01], ["Mo", 2.355, 5.959, 11.002], ["Mo", 2.818, 8.617, 11.014], ["Mo", 3.275, 11.266, 11.009], ["Mo", 3.737, 13.917, 11.001], ["Si", 1.805, 7.039, 17.767], ["Si", 3.49, 4.448, 17.742], ["Si", 0.264, 2.173, 17.743], ["Si", 1.949, 14.164, 17.767], ["Si", 3.801, 11.949, 17.785], ["Si", 5.11, 9.253, 17.786], ["Os", 4.33, 6.877, 17.801], ["Os", 1.022, 4.543, 17.853], ["Os", 2.731, 2.079, 17.853], ["Os", 4.579, 14.325, 17.801], ["Os", 1.104, 11.758, 17.902], ["Os", 2.652, 9.446, 17.902], ["Si", 0.109, 5.734, 19.847], ["Si", 1.877, 3.311, 19.857], ["Si", 3.645, 0.888, 19.847], ["Si", 0.209, 13.048, 19.833], ["Si", 1.878, 10.602, 19.921], ["Si", 3.546, 8.155, 19.832], ["Os", 2.694, 5.733, 19.885], ["Os", 4.455, 3.311, 19.844], ["Os", 1.061, 0.889, 19.885], ["Os", 2.808, 13.059, 19.83], ["Os", 4.456, 10.601, 19.868], ["Os", 0.947, 8.143, 19.83], ["Si", 3.588, 4.526, 21.904], ["Si", 0.166, 2.096, 21.904], ["Si", 1.899, 14.259, 21.907], ["Si", 3.615, 11.823, 21.908], ["Si", 0.14, 9.379, 21.908], ["Si", 1.856, 6.944, 21.908], ["Os", 1.002, 4.515, 21.922], ["Os", 2.752, 2.107, 21.922], ["Os", 4.469, 14.246, 21.915], ["Os", 1.039, 11.831, 21.903], ["Os", 2.716, 9.371, 21.903], ["Os", 4.441, 6.956, 21.914]]}, "run_times": ["r²SCAN relaxation of a bulk crystal, in our DFT code (1 atoms): 4 s on 8 vCPUs (AMD EPYC).", "r²SCAN relaxation of a bulk crystal, in our DFT code (2 atoms): 6 s on 16 vCPUs (AMD EPYC).", "r²SCAN relaxation of the bulk crystals on their common plane lattice, in our DFT code (2 atoms): 26 s on 16 vCPUs (AMD EPYC).", "search for the stack's forms with the learned potentials PET-MAD-XS and PET-MAD, 2 runs (115 atoms): 367 to 370 s each on 16 vCPUs (Intel Xeon).", "r²SCAN relaxation of the stack, in our DFT code, 4 runs (114 to 115 atoms): 874 to 1,150 s each on 16 vCPUs (Intel Xeon).", "r²SCAN single point of a strained bulk crystal, in our DFT code (1 atoms): 29 s on 16 vCPUs (AMD EPYC).", "r²SCAN single point, in our DFT code (115 atoms): 64 s on one H100.", "r²SCAN relaxation of one of the parted halves, in our DFT code, 2 runs (55 to 60 atoms): 55 to 181 s each on 16 vCPUs (AMD EPYC, Intel Xeon).", "r²SCAN single point, in our DFT code, 2 runs (55 to 60 atoms): 660 to 962 s each on 16 vCPUs (Intel Xeon).", "PBEsol relaxation of a bulk crystal, in our DFT code (1 atoms): 7 s on 8 vCPUs (AMD EPYC).", "PBEsol relaxation of a bulk crystal, in our DFT code (2 atoms): 8 s on 16 vCPUs (Intel Xeon 6975P-C).", "PBEsol single point, in our DFT code, 2 runs (55 to 60 atoms): 304 to 373 s each on 16 vCPUs (AMD EPYC).", "RPBE relaxation of a bulk crystal, in our DFT code (1 atoms): 6 s on 8 vCPUs (AMD EPYC).", "RPBE relaxation of a bulk crystal, in our DFT code (2 atoms): 7 s on 16 vCPUs (AMD EPYC 9R45).", "RPBE single point, in our DFT code, 2 runs (55 to 60 atoms): 268 to 435 s each on 16 vCPUs (AMD EPYC, Intel Xeon).", "PBEsol single point, in our DFT code (115 atoms): 35 s on one H100.", "RPBE single point, in our DFT code (115 atoms): 43 s on one H100.", "r²SCAN transmission in our DFT code (230 atoms): 139 s on one H100.", "PBEsol transmission in our DFT code (230 atoms): 105 s on one H100.", "LAK transmission in our DFT code (230 atoms): 137 s on one H100.", "PBEsol+SOC transmission in our DFT code (230 atoms): 502 s on one H100."]}